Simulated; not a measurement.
{"formula": "BaMo2O4(PO4)2", "space_group": "P2_1/c", "property": "Bader charges", "method": {"name": "r²SCAN, with Bader's analysis of the density", "program": "our DFT code", "known_error": "In our tests on over 100 crystals, our DFT code's and VASP's mean charges of an element differed by 0.01 e in the median, and by about 0.3 e at most, in perchlorates, where our DFT code's match a calculation with all the electrons."}, "notes": ["Sites are numbered by element in the order of the structure's list, and are given only where an element's atoms differ by 0.05 e or more.", "A Bader charge is not an oxidation state: in a salt it's usually smaller, and in an alloy it also counts how the atoms share the space.", "Our own script averages the atoms' charges, and gives any maximum of the density on a bond between two like atoms of a non-metal or metalloid to those atoms.", "The remaining notes are on the crystal's structure and ground state.", "In a wide-gap oxide of Ti, V, Nb, Ta, Mo or W, the gap in r²SCAN is typically 0 to 15% below the measured edge of absorption, by our tests."], "structure": {"cell": {"a": 6.396, "b": 7.174, "c": 10.045, "beta": 95.04}, "sites": [["Ba", "2a", 0, 0, 0], ["Mo", "4e", 0.273, 0.0324, 0.6745], ["P", "4e", 0.2356, 0.0554, 0.344], ["O", "4e", 0.0437, 0.5745, 0.8156], ["O", "4e", 0.2197, 0.1644, 0.4731], ["O", "4e", 0.231, 0.6808, 0.1016], ["O", "4e", 0.2499, 0.1784, 0.2203], ["O", "4e", 0.3155, 0.5226, 0.3394], ["O", "4e", 0.4335, 0.5709, 0.857]], "relaxed_in": "r²SCAN", "starting_structure": "a measured one from the Crystallography Open Database"}, "values": {"mean_charges_e": {"Ba": 1.74, "Mo": 2.85, "P": 3.88, "O": -1.27}, "charges_of_unlike_sites_e": {"O1": -1.47, "O2": -1.52, "O3": -0.86, "O4": -1.5, "O5": -0.85, "O6": -1.4}, "mean_basin_volumes_Å3": {"Ba": 24.3, "Mo": 9.0, "P": 2.8, "O": 15.0}}, "ground_state": {"method": "r²SCAN", "program": "our DFT code", "energy_above_hull_meV_per_atom": 0, "magnetic_order": "none"}, "run_times": {"this_property": ["Our DFT code, r²SCAN single point with Bader charges (34 atoms, 90 k-points): 27 s on 16 vCPUs (AMD EPYC)."]}}